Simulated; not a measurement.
{"formula": "CuNiF5", "space_group": "P-1", "property": "effective masses", "method": {"name": "r²SCAN+U without spin–orbit coupling or phonons, as the bare bands' conductivity masses, averaged over each edge's carriers at 300 K", "program": "The DFT code and BoltzTraP2 26.3.1", "known_error": "We have no test on magnets, whose masses depend strongly on the functional and the U."}, "notes": ["A carrier's mass is the harmonic mean over directions.", "The distance to the next band is the least at one k-point, among the states within 0.1 eV of the edge.", "The moments are held in their order, which a real crystal may have lost at 300 K. Another order, even of nearly the same energy, can halve or double a heavy mass.", "Values are capped at 50 mₑ. A heavier mass is only rough, and the interpolation's noise can make it far too light.", "These masses can depend strongly on the U, and with the same U two codes differed by a quarter in one of our tests. Real carriers in such a crystal may hop as small polarons, which are left out.", "The remaining notes are on the crystal's structure and ground state.", "In our tests on five chlorides and bromides, the gap in r²SCAN with a U was up to 1.5 eV too narrow. We have tested no fluoride, whose gap may be several eV too narrow.", "r²SCAN+U can choose the wrong magnetic order, or give one to a crystal that really has none."], "caution": "Some of these results are doubtful; see the notes after them.", "structure": {"cell": {"a": 3.788, "b": 4.769, "c": 5.129, "alpha": 92.65, "beta": 102.57, "gamma": 107.26}, "sites": [["Cu", "1a", 0, 0, 0], ["Ni", "1g", 0, 0.5, 0.5], ["F", "1h", 0.5, 0.5, 0.5], ["F", "2i", 0.0967, 0.8545, 0.308], ["F", "2i", 0.2081, 0.7606, 0.853]], "relaxed_in": "r²SCAN+U (U = 2.4 eV on Ni)", "starting_structure": "a calculated one, made by putting other elements into a structure from the Materials Project or the Crystallography Open Database and relaxing it with the learned potential PET-OMat"}, "values": {"electron_mass_mₑ": 2.4, "electron_masses_by_direction_mₑ": {"along [01−1]": 0.86, "at 12° from [1−1−1]": 14, "at 23° from [111]": "over 50"}, "electron_density_of_states_mass_mₑ": 8.4, "effective_density_of_conduction_states_at_300_K_per_cm3": 6.1e+20, "distance_to_the_next_conduction_band_of_its_spin_eV": 0.12, "hole_mass_mₑ": 0.48, "hole_masses_by_direction_mₑ": {"at 5° from [01−1]": 0.22, "at 16° from a": 0.72, "at 6° from [111]": 4.4}, "hole_density_of_states_mass_mₑ": 0.7, "effective_density_of_valence_states_at_300_K_per_cm3": 1.5e+19, "distance_to_the_next_valence_band_of_its_spin_eV": 0.4}, "ground_state": {"method": "r²SCAN+U", "program": "dft", "energy_above_hull_meV_per_atom": 102, "magnetic_order": "antiferromagnetic", "kind_of_order_is_decided_in_this_method": false}, "notes_on_the_results": {"notes": ["Electrons: 0.86 mₑ along [01−1], 14.2 at 12° from [1−1−1] and 54 at 23° from [111], with a harmonic mean of 2.40. Their density-of-states mass, with all bands and valleys, is 8.36 mₑ. At the edge's own wavevector, the next band of its spin lies 0.21 eV higher. Among the states within 0.1 eV of the edge, that vertical distance falls to about 0.12 eV.", "The gap of these bands, 0.11 eV, is well under HSE06's, 0.72, but HSE06 can overstate the gaps of such compounds, so either may be the nearer.", "The real crystal may be a metal, without these band edges.", "The magnetic cell is twice as large as the crystal's primitive cell. That folds the bands, so the next band can be the same one, brought from another wavevector.", "The remaining notes are on the crystal's structure and ground state.", "The magnetic order is undecided, since the lowest states are too close to rank with confidence."]}, "run_times": {"this_property": ["r²SCAN+U single point with band energies, 5 runs (14 atoms, 672 k-points, spin-polarised): from 35 s (bands at 267 k-points) to 48 s (bands at 162 k-points) on 16 vCPUs (AMD EPYC), summing to 3.6 min.", "BoltzTraP2, band interpolation and Boltzmann transport (14 atoms, 8 bands, 682 irreducible k-points): 18 s on 4 vCPUs (AMD EPYC).", "Together these used 59 vCPU-minutes."]}}